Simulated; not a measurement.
{"formula": "GeTe2", "space_group": "C2/c", "property": "surface energy and work function", "of": {"face": "(1 1 0)", "termination": "Te, with Te at 1.52 Å and 2 Ge at 2.01 Å beneath it as cut"}, "method": {"name": "r²SCAN+rVV10 on a slab", "program": "dft", "known_error": "In our r²SCAN tests, work functions were 0.2 eV too low on average and up to 0.7 (37 faces of 16 crystals), and five elements' mean surface energies within 21% of measurement; compounds' are untested."}, "notes": ["The surface stress is rough: in our test on one face of a metal, it went from 0.8 to 1.9 N/m with the mesh and the thickness.", "Layers, chains or molecules can stay where the learned potential left them, with forces under the limit, so the outer atoms' moves are unsure.", "The cut breaks no bond between nearest neighbours.", "The slab is bare and stoichiometric. A learned potential (PET-OMat) chose its cut and starting positions, from which r²SCAN+rVV10 relaxed it. A reconstruction may have been missed, and no other thickness was tried.", "The values leave out spin–orbit coupling."], "structure": {"cell": {"a": 11.08, "b": 6.756, "c": 6.626, "beta": 122.22}, "sites": [["Ge", "4e", 0, -0.0011, 0.25], ["Te", "8f", 0.1389, 0.2271, 0.6222]], "relaxed_in": "r²SCAN+rVV10", "starting_structure": "a calculated one from the Alexandria database", "slab": {"atoms": 18, "thickness_A": 16.4, "surface_cell": {"a": 6.49, "b": 6.63, "gamma": 62.9}}}, "values": {"surface_energy_J_per_m2": 0.16, "work_function_eV": 5.14, "tensile_surface_stress_averaged_over_directions_N_per_m": -0.2, "outer_atoms_move_out_from_slab_middle_A": {"Te": -0.04}}, "ground_state": {"method": "r²SCAN+rVV10", "program": "dft", "energy_above_hull_meV_per_atom": 60, "magnetic_order": "none"}, "notes_on_the_results": {"notes": ["The remaining notes are on the crystal's structure and ground state.", "Another structure of this formula, one built by analogy with a form of GeSe₂, in space group I-42d, whose strongest bonds, judged by their lengths, form a three-dimensional network, lies 35 meV per atom below the crystal."]}, "run_times": {"this_property": ["The learned potential PET-OMat, first guess at the structure, which DFT may not use (6 atoms): 9 s on 4 vCPUs (Intel Xeon).", "The learned potential PET-OMat, screening and relaxations of candidate slabs, 3 runs (at most 112 atoms): from 45 s (1 face) to 3.0 min (13 faces) on 16 vCPUs (AMD EPYC), summing to 4.9 min.", "r²SCAN+rVV10 relaxation in a fixed cell, 5 runs (cell with vacuum): from 24 s (18 atoms, 36 k-points, 5 steps) to 5.5 min (36 atoms, 24 k-points, 10 steps) on 16 vCPUs, summing to 11 min.", "r²SCAN+rVV10 single point, 10 runs: from 13 s (6 atoms, 972 k-points) to 2.1 min (36 atoms, 40 k-points, cell with vacuum) on 16 vCPUs, summing to 7.9 min.", "r²SCAN+rVV10 single point with band energies, 2 runs (18 atoms, cell with vacuum): 62 s (72 k-points, bands at 16 k-points) and 99 s (81 k-points, bands at 20 k-points) on 16 vCPUs (Intel Xeon).", "Together these used 7.0 vCPU-hours.", "These runs were for 5 cuts of its faces together."]}}